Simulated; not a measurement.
{"formula": "Mg17AuAl11", "space_group": "Cm", "property": "plasma frequency and Fermi velocity", "method": {"name": "r²SCAN", "program": "The DFT code and BoltzTraP2 26.3.1", "known_error": "In our tests on 28 metals, its plasma frequencies missed the measured ones by 13% in the median and were mostly too high, most of all in the magnets Fe and FeSn, at 1.7 and 2.6 times the measured."}, "notes": ["BoltzTraP2 interpolated the bands from 2112 irreducible k-points. The sums over the Fermi surface are at 300 K, without spin–orbit coupling. The plasma frequency is Drude's, unscreened. All electrons are taken to have one mean free path λ, which isn't calculated. Correlations that make electrons heavier are left out."], "structure": {"cell": {"a": 10.43, "b": 14.712, "c": 9.031, "beta": 125.21}, "sites": [["Mg", "2a", 0, 0, 0], ["Mg", "2a", 0.002, 0, 0.6559], ["Mg", "2a", 0.322, 0, 0.7162], ["Mg", "2a", 0.3452, 0, 0.3434], ["Mg", "2a", 0.6079, 0, 0.2948], ["Mg", "4b", 0.0165, 0.3022, 0.3183], ["Mg", "4b", 0.0445, 0.3599, 0.0015], ["Mg", "4b", 0.2016, 0.1994, 0.6856], ["Mg", "4b", 0.3284, 0.3283, 0.0016], ["Mg", "4b", 0.3439, 0.3413, 0.4012], ["Mg", "4b", 0.4494, 0.1548, 0.6083], ["Au", "2a", 0.6348, 0, 0.8271], ["Al", "2a", 0.8136, 0, 0.1802], ["Al", "4b", 0.0935, 0.0925, 0.3674], ["Al", "4b", 0.1845, 0.1829, 0.1859], ["Al", "4b", 0.2273, 0.4087, 0.6398], ["Al", "4b", 0.2775, 0.0905, 0.0006], ["Al", "4b", 0.498, 0.3167, 0.8147]], "relaxed_in": "r²SCAN", "starting_structure": "a calculated one from the Materials Project"}, "values": {"plasma_frequency_eV": 3.98, "rms_fermi_velocity_1e5_m_per_s": 6.12, "resistivity_times_mean_free_path_1e-16_ohm_m2": 20.4, "lowest_plasma_frequency_eV": 3.92, "highest_plasma_frequency_eV": 4.09, "resistivity_times_mean_free_path_along_best_axis_1e-16_ohm_m2": 19.4, "resistivity_times_mean_free_path_along_worst_axis_1e-16_ohm_m2": 21.1}, "ground_state": {"method": "r²SCAN", "program": "dft", "energy_above_hull_meV_per_atom": 5, "magnetic_order": "none"}, "notes_on_the_results": {"notes": ["The plasma frequency is 4.09 eV at 7° from [10−1], 3.93 at 4° from [101] and 3.92 along b, with a root mean square of 3.98. On their own k-mesh, these sums have 0.32 states per eV and atom at the Fermi level.", "The resistivity times λ is 19.4 × 10⁻¹⁶ Ω m² along [10−1], 20.8 at 11° from [101] and 21.1 along b, with a harmonic mean of 20.4."]}, "run_times": {"this_property": ["r²SCAN single point with band energies, 10 runs (29 atoms, 90 k-points): from 34 s (bands at 39 k-points) to 5.5 min (bands at 1,056 k-points) on 16 vCPUs, summing to 26 min.", "BoltzTraP2, band interpolation and Boltzmann transport, 5 runs (29 atoms, 10 bands): from 5 s (39 irreducible k-points) to 24 s (2,112 irreducible k-points) on 4 vCPUs (AMD EPYC), summing to 49 s.", "Together these used 6.9 vCPU-hours."]}}